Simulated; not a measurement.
{"material": "amorphous Zr₀.₇Si₀.₃O₂ on 4H-SiC", "family": "amorphous insulators on GaN and silicon carbide", "design": {"channel": "4H-SiC", "host": "Zr", "guest": "Si", "share": 0.3, "nitrogen": 0}, "what": "one cell of amorphous Zr₀.₇Si₀.₃O₂", "formula": "Zr24O68Si10", "method": "Quenched from the melt with the learned potential PET-MAD, which also gave the vibrations, and relaxed with its cell in r²SCAN (our DFT code). The gap with vibrations is from one snapshot, so its difference from the gap at rest is noisy. A gap is at Γ. It passes over one filled level for every 20 anions, and up to as many empty ones that are spread over fewer than ten atoms. The optical permittivity is from r²SCAN in VASP.", "check_against_measurements": {"summary": "Barriers for holes were compared with 18 photoemission values from three groups, mostly of simple oxides on GaN. A change of insulator within one group's values was 0.63 eV off, against 1.03 eV for predicting no change, but among the metal oxides alone it was hardly better than predicting no change. Barriers for electrons failed the same check (1.6 eV off, no better than no change), and oxynitrides, the interface's own dipole and the other properties are unchecked.", "properties": {"barrier for holes": {"bar": "missed, with an error in a change of 0.63 eV, where 0.5 was allowed and predicting no change gives 1.03", "least_change_taken_as_resolved": "0.65 eV"}}, "failed": {"barrier for electrons": "an error in a change of 1.63 eV, against a bar of 0.50 and 1.60 for predicting no change"}}, "known_limit": "Against 12 measured cases on GaN and SiC, ten of this method's conduction edges were within about 0.8 eV, as often high as low. MgO's was about 3 eV too low, and that of an oxide of Al and Ti 1.5 eV too high. So a change in the barrier for electrons between insulators was no better than predicting none.", "caveats": ["By our own rule, a cell is partly crystallised if its cations' strongest Bragg peak is over half a perfect crystal's. Glassy ones have 0.15 to 0.4 of it, and some lie between.", "The hybrid's gaps of these glasses can miss those of real films by about 2 eV either way. Silica's is 9.9 eV against a measured 8.9 (Afanas'ev and Stesmans, 2000), and MgO's barriers on GaN are 2.3 eV for holes and 0.1 for electrons, against a measured 1.2 and 2.8 (Supardan and colleagues, 2019)."], "quench_ps": 13.8, "partly_crystallised": false, "density_g_cm3": 4.229, "optical_permittivity_zz": 3.633, "gap_ev": {"r2scan": 4.364, "hse06": 5.459, "dielectric_dependent_pbe0": 6.47, "dielectric_dependent_pbe0_with_vibrations": 6.231}, "cations": {"Si": {"anions_around": 4.0, "median_bond_angstrom": 1.628}, "Zr": {"anions_around": 6.25, "median_bond_angstrom": 2.132}}, "largest_force_left_ev_angstrom": 0.035, "structure_from_learned_potential": {"lattice_angstrom": [[11.157, 0.0, 0.0], [0.0, 11.157, 0.0], [0.0, 0.0, 11.157]], "sites_fractional": [["Si", 0.5075, 0.3761, 0.9902], ["O", 0.4594, 0.044, 0.0102], ["Zr", 0.8566, 0.6872, 0.072], ["O", 0.3705, 0.7329, 0.6699], ["Zr", 0.6618, 0.1891, 0.2053], ["O", 0.2517, 0.6168, 0.1138], ["O", 0.9117, 0.948, 0.2441], ["Zr", 0.995, 0.8165, 0.3692], ["O", 0.0414, 0.9137, 0.5405], ["O", 0.1331, 0.7083, 0.4699], ["O", 0.1784, 0.1452, 0.8286], ["Zr", 0.1821, 0.788, 0.6136], ["O", 0.1371, 0.9388, 0.3179], ["O", 0.4142, 0.1014, 0.7373], ["O", 0.5404, 0.2706, 0.0887], ["Zr", 0.4552, 0.9342, 0.6493], ["Zr", 0.3265, 0.0448, 0.8872], ["Zr", 0.0419, 0.0797, 0.2478], ["Si", 0.1545, 0.224, 0.7098], ["Si", 0.1287, 0.6074, 0.1882], ["O", 0.9152, 0.6613, 0.481], ["O", 0.627, 0.7383, 0.3285], ["O", 0.63, 0.0213, 0.657], ["O", 0.6711, 0.0713, 0.3693], ["O", 0.0845, 0.7318, 0.2395], ["O", 0.339, 0.3697, 0.4333], ["O", 0.429, 0.4919, 0.027], ["O", 0.6624, 0.2508, 0.7676], ["O", 0.2118, 0.5187, 0.5832], ["Si", 0.6671, 0.5499, 0.8683], ["O", 0.4607, 0.6058, 0.2278], ["Zr", 0.7739, 0.5891, 0.3589], ["Zr", 0.3624, 0.7388, 0.8551], ["Si", 0.5543, 0.1312, 0.4325], ["O", 0.8522, 0.73, 0.2593], ["O", 0.0848, 0.1384, 0.6187], ["O", 0.3273, 0.3305, 0.1765], ["Si", 0.4882, 0.6928, 0.3408], ["Si", 0.9924, 0.0528, 0.5467], ["O", 0.456, 0.038, 0.4802], ["Zr", 0.8615, 0.6275, 0.6641], ["O", 0.9772, 0.1096, 0.4145], ["O", 0.2775, 0.2825, 0.6457], ["Zr", 0.5388, 0.6298, 0.6201], ["O", 0.5478, 0.6132, 0.8059], ["O", 0.9134, 0.199, 0.8301], ["O", 0.2002, 0.661, 0.8652], ["O", 0.2612, 0.8898, 0.8289], ["Zr", 0.7373, 0.8933, 0.5871], ["Zr", 0.2025, 0.3274, 0.2921], ["O", 0.389, 0.795, 0.3587], ["O", 0.5697, 0.8106, 0.576], ["O", 0.4374, 0.7288, 0.0232], ["O", 0.0169, 0.5574, 0.1089], ["O", 0.8645, 0.0444, 0.6225], ["Zr", 0.0513, 0.5275, 0.4734], ["O", 0.4777, 0.5924, 0.4499], ["O", 0.7584, 0.4974, 0.7641], ["O", 0.8156, 0.2575, 0.1947], ["Zr", 0.7672, 0.1109, 0.7712], ["Zr", 0.313, 0.9582, 0.3689], ["O", 0.7432, 0.6462, 0.9402], ["O", 0.6608, 0.4454, 0.3517], ["O", 0.5133, 0.2264, 0.3236], ["O", 0.1223, 0.3451, 0.4709], ["O", 0.0903, 0.3407, 0.7638], ["O", 0.0374, 0.7334, 0.7173], ["O", 0.6665, 0.0265, 0.1395], ["Zr", 0.9125, 0.4086, 0.167], ["O", 0.9711, 0.5622, 0.8373], ["Si", 0.3952, 0.6113, 0.1007], ["Si", 0.0555, 0.6812, 0.8565], ["O", 0.2869, 0.9269, 0.5607], ["Zr", 0.3756, 0.1563, 0.1524], ["O", 0.948, 0.4698, 0.618], ["Zr", 0.0607, 0.2033, 0.9797], ["O", 0.7923, 0.7864, 0.7095], ["O", 0.4229, 0.0098, 0.2423], ["O", 0.9198, 0.4713, 0.3453], ["Zr", 0.7394, 0.895, 0.2609], ["O", 0.4382, 0.3117, 0.8794], ["O", 0.6348, 0.4328, 0.9478], ["Zr", 0.4972, 0.2696, 0.7146], ["O", 0.2397, 0.1297, 0.0364], ["O", 0.235, 0.1418, 0.2961], ["O", 0.5016, 0.4368, 0.6231], ["O", 0.705, 0.6048, 0.5506], ["O", 0.9976, 0.0761, 0.0649], ["O", 0.7144, 0.8151, 0.0938], ["O", 0.5688, 0.2362, 0.5341], ["Si", 0.2439, 0.3856, 0.5441], ["O", 0.4917, 0.8821, 0.8344], ["O", 0.9897, 0.7538, 0.9624], ["Zr", 0.6003, 0.9205, 0.9904], ["O", 0.7196, 0.9999, 0.8969], ["O", 0.0637, 0.2723, 0.1829], ["O", 0.7862, 0.5348, 0.1591], ["Zr", 0.521, 0.3982, 0.4407], ["O", 0.9538, 0.3589, 0.9853], ["O", 0.8147, 0.8726, 0.4318], ["Zr", 0.9243, 0.3902, 0.8027], ["O", 0.151, 0.5104, 0.2978]]}, "structure_after_r2scan": {"lattice_angstrom": [[11.006, 0.033, -0.069], [0.033, 11.167, 0.178], [-0.069, 0.178, 11.372]], "sites_fractional": [["Si", 0.5031, 0.379, 0.986], ["O", 0.4534, 0.0379, 0.0074], ["Zr", 0.8569, 0.687, 0.0738], ["O", 0.369, 0.7232, 0.6662], ["Zr", 0.6499, 0.1832, 0.204], ["O", 0.253, 0.6226, 0.1165], ["O", 0.914, 0.9499, 0.2482], ["Zr", 0.0002, 0.8171, 0.3707], ["O", 0.0408, 0.9172, 0.546], ["O", 0.1353, 0.7083, 0.4809], ["O", 0.1706, 0.1191, 0.8143], ["Zr", 0.179, 0.7977, 0.6179], ["O", 0.1394, 0.942, 0.3275], ["O", 0.4134, 0.1004, 0.7411], ["O", 0.5279, 0.2681, 0.0833], ["Zr", 0.4515, 0.9375, 0.649], ["Zr", 0.3246, 0.0287, 0.8795], ["Zr", 0.0384, 0.0872, 0.257], ["Si", 0.152, 0.2154, 0.7073], ["Si", 0.1327, 0.6085, 0.1945], ["O", 0.9174, 0.6583, 0.4809], ["O", 0.6297, 0.738, 0.3271], ["O", 0.6268, 0.019, 0.6587], ["O", 0.6702, 0.0716, 0.371], ["O", 0.0908, 0.7314, 0.2476], ["O", 0.3435, 0.3591, 0.4357], ["O", 0.4279, 0.4956, 0.0262], ["O", 0.6563, 0.2463, 0.7738], ["O", 0.2207, 0.5094, 0.581], ["Si", 0.6692, 0.551, 0.8681], ["O", 0.4655, 0.6069, 0.2243], ["Zr", 0.7801, 0.5921, 0.3574], ["Zr", 0.3726, 0.7284, 0.8478], ["Si", 0.5593, 0.1394, 0.4363], ["O", 0.8579, 0.7333, 0.2585], ["O", 0.0751, 0.1463, 0.6119], ["O", 0.3095, 0.3286, 0.1603], ["Si", 0.4889, 0.6939, 0.3342], ["Si", 0.9856, 0.0542, 0.5468], ["O", 0.4556, 0.048, 0.4806], ["Zr", 0.8598, 0.6291, 0.6579], ["O", 0.9653, 0.1086, 0.4161], ["O", 0.2772, 0.2731, 0.6458], ["Zr", 0.5303, 0.6302, 0.6145], ["O", 0.548, 0.6138, 0.8016], ["O", 0.9077, 0.1969, 0.829], ["O", 0.2067, 0.6629, 0.8741], ["O", 0.2658, 0.8827, 0.7939], ["Zr", 0.7336, 0.8943, 0.5806], ["Zr", 0.2074, 0.328, 0.2963], ["O", 0.393, 0.8019, 0.342], ["O", 0.5637, 0.8142, 0.5742], ["O", 0.4403, 0.7304, 0.0193], ["O", 0.019, 0.5577, 0.1178], ["O", 0.8587, 0.0436, 0.6218], ["Zr", 0.0578, 0.5274, 0.4761], ["O", 0.4742, 0.5956, 0.4454], ["O", 0.7624, 0.5, 0.7682], ["O", 0.7966, 0.2669, 0.1856], ["Zr", 0.7612, 0.1054, 0.7686], ["Zr", 0.3213, 0.9654, 0.365], ["O", 0.7433, 0.646, 0.9407], ["O", 0.666, 0.4534, 0.3591], ["O", 0.5238, 0.2422, 0.331], ["O", 0.1226, 0.3436, 0.472], ["O", 0.0961, 0.327, 0.7752], ["O", 0.0392, 0.7309, 0.723], ["O", 0.6658, 0.0219, 0.1396], ["Zr", 0.9137, 0.4051, 0.172], ["O", 0.9815, 0.5572, 0.8493], ["Si", 0.3971, 0.6137, 0.0991], ["Si", 0.0593, 0.6806, 0.8612], ["O", 0.2924, 0.9254, 0.5491], ["Zr", 0.3616, 0.1577, 0.1354], ["O", 0.9581, 0.4738, 0.6284], ["Zr", 0.0516, 0.1897, 0.9589], ["O", 0.7961, 0.7886, 0.7025], ["O", 0.4341, 0.0325, 0.2426], ["O", 0.925, 0.474, 0.3473], ["Zr", 0.7425, 0.8926, 0.2601], ["O", 0.434, 0.3229, 0.8737], ["O", 0.6341, 0.4328, 0.9472], ["Zr", 0.4924, 0.2716, 0.7162], ["O", 0.2312, 0.1193, 0.0198], ["O", 0.2338, 0.1407, 0.2868], ["O", 0.5006, 0.438, 0.6217], ["O", 0.7036, 0.6094, 0.5537], ["O", 0.9927, 0.0923, 0.0804], ["O", 0.7155, 0.8127, 0.0953], ["O", 0.5755, 0.2377, 0.5398], ["Si", 0.2474, 0.3772, 0.5426], ["O", 0.4874, 0.8815, 0.8365], ["O", 0.9914, 0.7523, 0.9627], ["Zr", 0.5986, 0.9179, 0.9936], ["O", 0.7177, 0.9962, 0.8974], ["O", 0.0464, 0.2799, 0.2285], ["O", 0.7873, 0.5391, 0.1642], ["Zr", 0.5276, 0.4004, 0.4438], ["O", 0.9682, 0.3497, 0.9897], ["O", 0.815, 0.8678, 0.4318], ["Zr", 0.931, 0.3953, 0.807], ["O", 0.1625, 0.5122, 0.3039]]}, "run_times": ["r²SCAN and HSE06 on the channel's crystal in our DFT code (8 atoms): 8 s on 16 vCPUs (Intel Xeon).", "melt, quench and vibrations of the glass with PET-MAD, 6 runs (102 atoms): 1,764 to 1,959 s each on 4 vCPUs (AMD EPYC).", "r²SCAN relaxation of the glass in our DFT code, 6 runs (102 atoms): 129 to 312 s each on 16 vCPUs (AMD EPYC, Intel Xeon).", "levels of the glass in our DFT code, once with HSE06 and twice with dielectric-dependent PBE0, 6 runs (102 atoms): 191 to 314 s each on 16 vCPUs (AMD EPYC, Intel Xeon).", "melt and quench of the insulator on the channel with PET-MAD, 10 runs (279 atoms): 809 to 1,711 s each on 16 vCPUs (AMD EPYC, Intel Xeon).", "r²SCAN relaxation of the stack in our DFT code, 10 runs (375 atoms): 168 to 806 s each on 16 vCPUs (AMD EPYC, Intel Xeon)."]}